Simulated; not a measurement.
{"formula": "BaEr2NiO5", "space_group": "Immm", "property": "refractive index and optical absorption", "method": {"name": "r²SCAN+U by independent particles, moved to HSE06's gap, without excitons, local fields, phonons or spin–orbit coupling", "program": "our DFT code", "known_error": "We have no test on magnets or with 4f electrons held in the core, and in our tests on 54 other crystals with direct gaps over 1.2 eV, it missed the refractive index measured below the gap by 3% on average."}, "notes": ["In a magnet one shift for all transitions is crude, and those within an ion's own shell, which colour many such crystals, are missing. The 4f electrons of Er are held in the core, so every transition from or to them is missing, and the real crystal can absorb light below these onsets.", "The onsets share the error of HSE06's gap. In our tests on 44 magnetic insulators of 3d metals, HSE06 missed the measured gap, mostly an edge of absorption, by 0.7 eV on average, and was usually too wide.", "The remaining notes are on the crystal's structure and ground state.", "Er is calculated as trivalent, with its 4f electrons held in the core, so their moment and levels are left out. Its PAW file is pslibrary's, regenerated with an added f projector that was set by agreement with VASP.", "In our tests on oxides of divalent Mn or Ni, the gap in r²SCAN with a U was mostly too narrow, by up to 1.8 eV.", "r²SCAN+U can choose the wrong magnetic order, or give one to a crystal that really has none."], "values": {"refractive_index_at_long_wavelengths": 2.01, "electronic_permittivity": 4.06, "refractive_index_at_589_nm": 2.05, "refractive_index_at_589_nm_by_polarisation": {"along a": 2.05, "along b": 2.04, "along c": 2.07}, "birefringence_at_long_wavelengths": 0.031, "birefringence_at_589_nm": 0.035, "abbe_number": 37, "onset_of_direct_absorption_at_1_per_μm_eV": 4.59, "onset_above_band_gap_eV": 0.92, "onset_of_direct_absorption_at_10_per_μm_eV": 5.06, "direct_absorption_at_589_nm_per_μm": 0, "efficiency_of_an_ideal_solar_cell_0.5_μm_thick_by_direct_absorption_percent": 0.0}, "structure": {"cell": {"a": 3.748, "b": 5.708, "c": 11.239}, "sites": [["Ba", "2a", 0, 0, 0], ["Er", "4j", 0.5, 0, 0.297], ["Ni", "2c", 0.5, 0.5, 0], ["O", "2d", 0.5, 0, 0.5], ["O", "8l", 0, 0.2395, 0.3491]], "relaxed_in": "r²SCAN+U (U = 2.4 eV on Ni)", "starting_structure": "a measured one from the Crystallography Open Database"}, "ground_state": {"method": "r²SCAN+U", "program": "our DFT code", "energy_above_hull_meV_per_atom": 12, "magnetic_order_without_4f_moments": "antiferromagnetic"}, "notes_on_the_results": {"notes": ["Every transition is moved up by 0.91 eV, which makes the least direct gap 4.12 eV, as in HSE06. The band gap in HSE06 is 3.68 eV, and without phonons nothing is absorbed between the two.", "The transition across r²SCAN+U's least direct gap is forbidden or nearly so: its Kane energy 2|p|²/m is under 0.01 eV. No transition at that point up to 3.0 eV higher has a mean Kane energy of 1 eV.", "Direct absorption that is under 1 per μm, but can still matter in a thick piece, begins at the least direct gap of 4.12 eV.", "Some polarisation reaches 1 per μm at 4.46 eV, and at 4.67 eV all of them do, a spread of 0.22 eV. By axis, it is first reached at 4.46 eV along a, 4.61 eV along b and 4.67 eV along c.", "Up to 11 eV, the mean ε₂, smoothed by 0.1 eV, has peaks of 1.5 at 5.2 eV, 5.1 at 8.4 eV and 5.6 at 9.3 eV."]}, "run_times": {"this_property": ["Our DFT code, HSE06 single point with band energies (18 atoms, 36 k-points, bands at 5 k-points, spin-polarised): 5.9 min on 16 vCPUs (AMD EPYC).", "Our DFT code, r²SCAN+U single point with independent-particle optics (18 atoms, 180 k-points, 173 bands, k·p interpolation between the k-points, spin-polarised): 1.8 min on 16 vCPUs (AMD EPYC).", "Our DFT code, r²SCAN+U single point with independent-particle optics (18 atoms, 180 k-points, 1 k-point for the optics, 69 empty bands, spin-polarised): 29 s on 16 vCPUs (AMD EPYC).", "Together these used 2.2 vCPU-hours."]}}